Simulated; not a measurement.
{"formula": "In10GaSn4", "space_group": "I4/m", "property": "plasma frequency and Fermi velocity", "method": {"name": "r²SCAN", "program": "The DFT code and BoltzTraP2 26.3.1", "known_error": "In our tests on 28 metals, its plasma frequencies missed the measured ones by 13% in the median and were mostly too high, most of all in the magnets Fe and FeSn, at 1.7 and 2.6 times the measured."}, "notes": ["BoltzTraP2 interpolated the bands from 4122 irreducible k-points. The sums over the Fermi surface are at 300 K, without spin–orbit coupling. The plasma frequency is Drude's, unscreened. All electrons are taken to have one mean free path λ, which isn't calculated. Correlations that make electrons heavier are left out.", "The remaining notes are on the crystal's structure and ground state.", "r²SCAN puts grey tin, the reference for Sn, about 0.1 eV per atom too far below white tin, the metal (against the real difference in Mehl et al., arXiv:2010.07168). So a metal's formation energy can be about 0.1 eV too high for each Sn atom, as our fit to measured intermetallics also finds, with a wide scatter. That changes its energy above the hull only where elemental Sn is a competing phase."], "values": {"plasma_frequency_eV": 5.19, "rms_fermi_velocity_1e5_m_per_s": 11.3, "resistivity_times_mean_free_path_1e-16_ohm_m2": 22.0, "lowest_plasma_frequency_eV": 5.02, "highest_plasma_frequency_eV": 5.27, "resistivity_times_mean_free_path_along_best_axis_1e-16_ohm_m2": 21.4, "resistivity_times_mean_free_path_along_worst_axis_1e-16_ohm_m2": 23.0}, "structure": {"cell": {"a": 11.112, "c": 7.201}, "sites": [["In", "4d", 0, 0.5, 0.25], ["In", "16i", 0.0964, 0.1922, 0.2387], ["Ga", "2a", 0, 0, 0], ["Sn", "8h", 0.2024, 0.3993, 0]], "relaxed_in": "r²SCAN", "starting_structure": "a calculated one from the Alexandria database"}, "ground_state": {"method": "r²SCAN", "program": "dft", "energy_above_hull_meV_per_atom": 61, "magnetic_order": "none"}, "notes_on_the_results": {"notes": ["The plasma frequency is 5.27 eV in the ab plane and 5.02 along c, with a root mean square of 5.19. On their own k-mesh, these sums have 0.24 states per eV and atom at the Fermi level.", "The resistivity times λ is 21.4 × 10⁻¹⁶ Ω m² in the ab plane and 23.0 along c, with a harmonic mean of 22.0."]}, "run_times": {"this_property": ["r²SCAN single point with band energies, 13 runs (15 atoms, 96 k-points): from 8 s (bands at 31 k-points) to 1.9 min (bands at 1,352 k-points) on 16 vCPUs, summing to 11 min.", "BoltzTraP2, band interpolation and Boltzmann transport, 5 runs (15 atoms, 9 bands): from 5 s (31 irreducible k-points) to 18 s (1,352 irreducible k-points) on 4 vCPUs (AMD EPYC), summing to 48 s.", "BoltzTraP2, band interpolation and Boltzmann transport (15 atoms, 9 bands, 4,122 irreducible k-points): 52 s on 32 vCPUs (AMD EPYC).", "Together these used 3.5 vCPU-hours."]}}